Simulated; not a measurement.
{"formula": "YScIn2", "space_group": "Pmmm", "property": "magnetic moments under pressure", "method": {"name": "r²SCAN, from cells of slightly less and more volume with the shape and atoms relaxed, at 0 K", "program": "dft", "known_error": "In our tests of r²SCAN on three strongly magnetic metals, the net moment's fall with pressure was within 12% of the measured one in two of them, but three times too small in YFe₂, and in 29 crystals whose d ln m/d ln V was 1 or more, another meta-GGA found no magnetic order in half, and typically differed by a factor of two in the rest."}, "notes": ["The remaining notes are on the crystal's structure and ground state.", "r²SCAN can give a metal moments that are too large, or that the real one lacks, and can choose the wrong order."], "caution": "The crystal's structure or ground state is in some doubt; see the notes after the results.", "values": {"log_moment_slope_with_log_volume": 0.41, "hydrostatic_bulk_modulus_GPa": 66.0}, "structure": {"cell": {"a": 3.314, "b": 4.334, "c": 6.776}, "sites": [["Y", "1a", 0, 0, 0], ["Sc", "1c", 0, 0, 0.5], ["In", "2t", 0.5, 0.5, 0.2692]], "relaxed_in": "r²SCAN", "starting_structure": "a calculated one from the Alexandria database"}, "ground_state": {"method": "r²SCAN", "program": "dft", "energy_above_hull_meV_per_atom": 15, "magnetic_order": "antiferromagnetic"}, "notes_on_the_results": {"notes": ["With 2% less and more volume (steps of 0.02 in ln V), and the shape and atoms relaxed, in the same magnetic order, the pressure changes by +1.37 and −1.27 GPa, which is a bulk modulus of 66.0 GPa. Each 1% of volume changes a by 0.39%, b by 0.27% and c by 0.34%.", "The integral of the spin density's size, which is 0.24 μB per atom, changes by −0.78% when squeezed and by +0.85% when stretched, so d ln m/d ln V is 0.41.", "The remaining notes are on the crystal's structure and ground state.", "Learned potentials relaxed some other structures of this formula and put them higher, and DFT didn't calculate them, so one may still be lower."]}, "run_times": {"this_property": ["r²SCAN relaxation in a fixed cell, 8 runs (8 atoms, 440 k-points, spin-polarised): from 15 s (1 step) to 23 s (3 steps) on 16 vCPUs (AMD EPYC), summing to 2.4 min."]}}